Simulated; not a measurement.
{"formula": "Ga2CrCl8", "space_group": "C2/m", "property": "effective masses", "method": {"name": "r²SCAN+U+rVV10 without spin–orbit coupling or phonons, as the bare bands' conductivity masses, averaged over each edge's carriers at 300 K", "program": "The DFT code and BoltzTraP2 26.3.1"}, "notes": ["A carrier's mass is the harmonic mean over directions.", "The distance to the next band is the least at one k-point, among the states within 0.1 eV of the edge.", "The moments are held in their order, which a real crystal may have lost at 300 K. Another order, even of nearly the same energy, can halve or double a heavy mass.", "Values are capped at 50 mₑ. A heavier mass is only rough, and the interpolation's noise can make it far too light.", "These masses can depend strongly on the U, and with the same U two codes differed by a quarter in one of our tests. Real carriers in such a crystal may hop as small polarons, which are left out.", "The remaining notes are on the crystal's structure and ground state.", "In our tests on five chlorides and bromides, the gap in r²SCAN with a U was up to 1.5 eV too narrow.", "r²SCAN+U+rVV10 can choose the wrong magnetic order, or give one to a crystal that really has none."], "caution": "Some of these results are doubtful; see the notes after them.", "values": {"electron_mass_mₑ": 36, "electron_masses_by_direction_mₑ": {"along b": 12, "along a": "over 50", "along c": "over 50"}, "electron_density_of_states_mass_mₑ": 16, "effective_density_of_conduction_states_at_300_K_per_cm3": 1.5e+21, "distance_to_the_next_conduction_band_of_its_spin_eV": 0.89, "hole_mass_mₑ": 12, "hole_masses_by_direction_mₑ": {"along a": 5.3, "along b": 18, "along c": "over 50"}, "hole_density_of_states_mass_mₑ": 7.8, "effective_density_of_valence_states_at_300_K_per_cm3": 5.5e+20, "distance_to_the_next_valence_band_of_its_spin_eV": 0.89}, "structure": {"cell": {"a": 12.73, "b": 7.494, "c": 6.018, "beta": 90.07}, "sites": [["Ga", "4i", 0.1833, 0, 0.6269], ["Cr", "2a", 0, 0, 0], ["Cl", "4i", 0.1786, 0, 0.2673], ["Cl", "4i", 0.3409, 0, 0.7444], ["Cl", "8j", 0.0848, 0.2204, 0.7685]], "relaxed_in": "r²SCAN+U+rVV10 (U = 1 eV on Cr)", "starting_structure": "a calculated one from the Alexandria database"}, "ground_state": {"method": "r²SCAN+U+rVV10", "program": "dft", "energy_above_hull_meV_per_atom": 0, "magnetic_order": "antiferromagnetic"}, "notes_on_the_results": {"notes": ["Electrons: 12.1 mₑ along b, 1300 along a and 22000 along c, with a harmonic mean of 35.8. Their density-of-states mass, with all bands and valleys, is 15.5 mₑ. At the edge's own wavevector, the next band of its spin lies 1.44 eV higher. Among the states within 0.1 eV of the edge, that vertical distance falls to about 0.89 eV.", "Holes: 5.30 mₑ along a, 17.7 along b and 580 along c, with a harmonic mean of 12.1. Their density-of-states mass, with all bands and valleys, is 7.80 mₑ. At the edge's own wavevector, the next band of its spin lies 1.01 eV lower. Among the states within 0.1 eV of the edge, that vertical distance falls to about 0.89 eV.", "The gap of these bands, 1.77 eV, is well under HSE06's, 3.49, but HSE06 can overstate the gaps of such compounds, so either may be the nearer.", "The magnetic cell is twice as large as the crystal's primitive cell. That folds the bands, so the next band can be the same one, brought from another wavevector.", "The remaining notes are on the crystal's structure and ground state.", "The crystal's relaxation moved far from the starting structure."], "on_the_method": {"known_error": "We have no test on magnets or on bands as narrow as its electrons' and holes', whose masses depend strongly on the functional and the U, and whose real carriers often hop as small polarons."}}, "run_times": {"this_property": ["r²SCAN+U+rVV10 single point with band energies, 4 runs (22 atoms, 75 k-points, spin-polarised): from 29 s (bands at 32 k-points) to 2.6 min (bands at 320 k-points) on 16 vCPUs (Intel Xeon), summing to 7.3 min.", "BoltzTraP2, band interpolation and Boltzmann transport (22 atoms, 4 bands, 131 irreducible k-points): 2 s on 4 vCPUs (AMD EPYC).", "Together these used 2.0 vCPU-hours."]}}